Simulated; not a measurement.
{"formula": "YTeCl", "space_group": "Pmmn", "property": "band gap", "method": {"name": "HSE06, without phonons or spin–orbit coupling, but for the values that name the coupling", "program": "dft", "known_error": "In our tests on 150 semiconductors to which it gave 1 to 4 eV, HSE06 missed the measured gap by 0.3 eV on average, and was up to about 1 eV too narrow in ionic ones."}, "notes": ["The change that spin–orbit coupling makes to the gap is from HSE06 made self-consistent with it.", "In our tests on 16 gaps under 4 eV, HSE06 with the coupling was 0.2 eV narrower than measured on average, and it can be 1 eV narrower in an ionic crystal.", "Coordinates of k are in the reciprocal axes of the conventional cell."], "caution": "The crystal's structure or ground state is in some doubt; see the notes after the results.", "values": {"band_gap_eV": 1.88, "gap_type": "indirect", "valence_top_at": "zone-boundary point k = (0, 0, 0.5)", "conduction_bottom_at": "zone-boundary point k = (0.5, 0, 0)", "least_direct_gap_eV": 2.21, "least_direct_gap_at": "Γ", "band_gap_with_spin_orbit_eV": 1.79, "least_direct_gap_with_spin_orbit_eV": 2.1}, "structure": {"origin_choice": 2, "cell": {"a": 4.15, "b": 6.07, "c": 7.839}, "sites": [["Y", "2a", 0.25, 0.25, 0.1563], ["Te", "2b", 0.25, 0.75, 0.135], ["Cl", "2b", 0.25, 0.75, 0.631]], "relaxed_in": "r²SCAN+rVV10", "starting_structure": "a calculated one, made by putting other elements into a structure from the Materials Project or the Crystallography Open Database and relaxing it with the learned potential PET-OMat"}, "ground_state": {"method": "r²SCAN+rVV10", "program": "dft", "energy_above_hull_meV_per_atom": 44, "band_gap_eV": 1.49, "band_gap_with_spin_orbit_eV": 1.41, "magnetic_order": "none"}, "notes_on_the_results": {"notes": ["The remaining notes are on the crystal's structure and ground state.", "Another structure of this formula, one built by analogy with a form of NdTeCl, in space group P4/nmm, lies 14 meV per atom below the crystal."]}, "run_times": {"this_property": ["HSE06 single point with band energies (6 atoms, 108 k-points, bands at 2 k-points): 19 s on 16 vCPUs (AMD EPYC).", "HSE06 single point (6 atoms, 24 k-points): 5 s on 16 vCPUs (AMD EPYC).", "HSE06+SOC single point (6 atoms, 24 k-points): 63 s on 16 vCPUs (Intel Xeon).", "Together these used 23 vCPU-minutes."]}}